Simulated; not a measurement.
{"formula": "La3AgAl2", "space_group": "P4/mmm", "property": "plasma frequency and Fermi velocity", "method": {"name": "r²SCAN", "program": "The DFT code and BoltzTraP2 26.3.1", "known_error": "In our tests on 28 metals, its plasma frequencies missed the measured ones by 13% in the median and were mostly too high, most of all in the magnets Fe and FeSn, at 1.7 and 2.6 times the measured."}, "notes": ["BoltzTraP2 interpolated the bands from 140 irreducible k-points. The sums over the Fermi surface are at 300 K, without spin–orbit coupling. The plasma frequency is Drude's, unscreened. All electrons are taken to have one mean free path λ, which isn't calculated. Correlations that make electrons heavier are left out."], "values": {"plasma_frequency_eV": 3.28, "rms_fermi_velocity_1e5_m_per_s": 4.67, "resistivity_times_mean_free_path_1e-16_ohm_m2": 23.6, "lowest_plasma_frequency_eV": 3.26, "highest_plasma_frequency_eV": 3.32, "resistivity_times_mean_free_path_along_best_axis_1e-16_ohm_m2": 22.3, "resistivity_times_mean_free_path_along_worst_axis_1e-16_ohm_m2": 26.7}, "structure": {"cell": {"a": 3.694, "c": 12.163}, "sites": [["La", "1a", 0, 0, 0], ["La", "2g", 0, 0, 0.3305], ["Ag", "1d", 0.5, 0.5, 0.5], ["Al", "2h", 0.5, 0.5, 0.1709]], "relaxed_in": "r²SCAN", "starting_structure": "a calculated one from the Alexandria database"}, "ground_state": {"method": "r²SCAN", "program": "dft", "energy_above_hull_meV_per_atom": 56, "magnetic_order": "none"}, "notes_on_the_results": {"notes": ["The plasma frequency is 3.26 eV in the ab plane and 3.32 along c, with a root mean square of 3.28. On their own k-mesh, these sums have 0.52 states per eV and atom at the Fermi level.", "The resistivity times λ is 22.3 × 10⁻¹⁶ Ω m² in the ab plane and 26.7 along c, with a harmonic mean of 23.6."]}, "run_times": {"this_property": ["r²SCAN single point with band energies, 2 runs (6 atoms, 256 k-points): 14 s (bands at 140 k-points) and 15 s (bands at 60 k-points) on 4 vCPUs (AMD EPYC).", "r²SCAN single point with band energies (6 atoms, 256 k-points, bands at 320 k-points): 11 s on 16 vCPUs (AMD EPYC).", "BoltzTraP2, band interpolation and Boltzmann transport, 2 runs (6 atoms): 4 s (6 bands, 60 irreducible k-points) and 4 s (7 bands, 140 irreducible k-points) on 4 vCPUs (AMD EPYC).", "Together these used 5.4 vCPU-minutes."]}}